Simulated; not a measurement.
{"formula": "IrSbS", "space_group": "P2_13", "property": "barrier to an atom's migration", "of": {"atom": "S", "mechanism": "interstitial", "path": "the easiest that leads in all three directions"}, "method": {"name": "r²SCAN in a supercell, on paths from nudged elastic bands in the learned potential PET-MAD", "program": "The DFT code, with UPET 0.3.1 and ASE 3.30 for the paths", "known_error": "For insulators' own interstitials we have compared only four barriers with measurements, and plain r²SCAN was 0.2 to 0.4 eV too low for F in three fluorites, and 0.06 for Ag in AgBr; the highest of those barriers is about 1.0 eV."}, "notes": ["The barrier is the least energy, above the lowest form of one isolated interstitial, at which the hops that were found join into one network in three directions. The energy to make the interstitial, its binding to other defects, and zero-point motion are left out.", "The supercell has 48 atoms and repeats every 10.5 Å, with the crystal's lattice held. The supercell is neutral, but its interstitial may pass charge to the crystal's bands, and a real one may be charged.", "The potential's own figures, the hops' lengths and the size corrections come from structures that the learned potential PET-MAD relaxed and DFT didn't. The potential was trained on r²SCAN.", "Each energy has its own size correction, for the strain between the defect and its periodic copies, which the potential finds in a cell of 192 atoms.", "For such a defect a potential can be much farther from DFT than for a simple ion in a salt.", "The search follows a limited number of forms and hops, and can miss a lower path.", "Fixed settings of the search for hops, unless a run says otherwise: BFGS relaxes the defect's forms to 0.015 eV/Å or for 150 steps, whichever comes first. Each hop is first relaxed halfway along, in up to 5 of the roomiest ways past the atoms in between. Only hops that may bear on a barrier, and a few more, get a band, by one of those ways. Another way gets one only if its middle lies below that band's top, so a lower way can be missed. A band starts with 5 to 9 images between its ends, and has springs of 1 eV/Å² and the improved tangent. FIRE moves it to 0.3 eV/Å or for 25 steps, and then, with its top image climbing and looser limits for the others, to 0.04 eV/Å or for 80 steps. A band that passes a resting place is split there. A top image that hasn't settled is then moved on its own, by BFGS. A hop is given up if its ends relax to other places, if over 0.12 eV/Å is left on its top image, or if an atom jumps over 2.2 Å between images. In a larger cell BFGS relaxes each form and saddle to 0.01 eV/Å or for 110 steps, with a saddle kept from moving along its unstable mode, or along its band if none is found. It counts as lost there if its fastest atom's distance to one of its 4 nearest neighbours changes by over 0.3 Å. Any band still running 120 minutes into the search is stopped, and so is any relaxation at 180 minutes.", "Fixed settings of the denser bands in PET-MAD: up to 12 hops that still have no saddle, and may decide the easiest path or the barrier that was asked for, get such bands from two starts, and keep the lower. Those have 7 to 35 images between their ends, whatever number the run has set, and springs of 5 eV/Å². FIRE moves them whole for up to 250 steps, and only then do their top images climb, by BFGS. They are given up 220 minutes into the search, and in this potential the search's other two limits on time are 180 minutes longer than usual.", "Fixed settings of DFT's correction of a hop: it takes up to 10 quasi-Newton steps, which start from the potential's force constants and move no atom over 0.2 Å. They end once the next is predicted to change the energy by under 0.02 eV, or 0.06 after the last that is allowed, and that change is added. A saddle whose first forces reach 0.15 eV/Å (rms) is also tested by a step off it, if any step is left.", "The values leave out spin–orbit coupling.", "The remaining notes are on the crystal's structure and ground state.", "The gap in r²SCAN is typically 20 to 30% too narrow, by our tests.", "With spin–orbit coupling a gap in r²SCAN is usually too narrow, so it needn't be nearer the real one than the gap without."], "caution": "Some of these results are doubtful; see the notes after them.", "structure": {"cell": {"a": 6.073}, "sites": [["Ir", "4a", 0.0119, 0.0119, 0.0119], ["Sb", "4a", 0.3779, 0.3779, 0.3779], ["S", "4a", 0.6164, 0.6164, 0.6164]], "relaxed_in": "r²SCAN", "starting_structure": "a calculated one from the Materials Project"}, "values": {"barrier_in_all_three_directions_eV": 1.08, "hops_calculated_in_DFT": [{"between": "form A and form B", "only_turns_in_place": true, "atoms_move_by_Å": [1.13, 0.91], "saddle_above_the_lowest_form_eV": 0.87}, {"between": "form A and form B", "atoms_move_by_Å": [1.34, 0.9, 0.78], "saddle_above_the_lowest_form_eV": 1.08}], "neighbours_of_the_atom_that_moves_farthest": {"at_the_limiting_saddle": "1 Ir at 2.24 Å, 2 Sb at 2.41 to 2.61 Å and 1 S at 2.06 Å", "nearest_other_atom_there": "S at 2.64 Å", "nearest_Ir_there_had_they_not_moved": "2.01 Å"}, "size_correction_in_the_barrier_eV": -0.01, "by_the_learned_potential_alone": {"barrier_in_all_three_directions_eV": 0.83, "energies_along_the_limiting_hop_without_size_correction_eV": [0.0, 0.39, 0.84, 0.8, 0.66, 0.42, 0.28], "limiting_hop_bows_by_Å": 0.2}}, "ground_state": {"method": "r²SCAN", "program": "dft", "energy_above_hull_meV_per_atom": 0, "magnetic_order": "none"}, "notes_on_the_results": {"notes": ["As the potential relaxes it, without DFT, the interstitial can rest in several forms. Form A is a pair of S atoms 1.95 Å apart, in place of one on a site of S. Form B, which is 0.21 eV higher, is a pair of S atoms 1.99 Å apart, in place of one on a site of S.", "The path also needs 1 other kind of hop, with a lower saddle, which this calculation left to the potential.", "The interstitial and the saddle were both started with a spin, and ended with none.", "On the potential's interstitial and saddle, r²SCAN found forces of 0.19 eV/Å (rms). Relaxing them in r²SCAN moved atoms by up to 0.07 Å. That took 1 step for the interstitial and 3 steps for the saddle.", "Of 9 candidate hops, the potential has a finished band for 6. The search dropped 3 of the 9 beforehand, for lying over about 5 eV halfway or for sliding to another resting place. With no correction for the cell's size, it has the limiting hop's top at 0.84 eV. The lowest hops that this calculation left to the potential are one from form A to form B, of 1.20 Å, with its top at 0.40 eV; one from form A to form A, in which 2 atoms move together, by 1.66 and 1.13 Å, at 0.67 eV; one from form A to form B, of 1.55 Å, at 0.67 eV.", "The easiest path takes 1.08 eV, by a calculation that rests partly on structures which only the potential relaxed.", "In the supercell the potential has 0.84 eV for the saddle that limits its own easiest path, and on the same structures, with no atom moved, a second potential, PET-OMat, has 0.65 eV."]}, "run_times": {"this_property": ["The learned potential PET-MAD, relaxations and nudged elastic bands for an interstitial's hops, then single points of the smaller cell in PET-OMat (49 atoms, at least 6 paths, minima and saddles relaxed again with 193 atoms): 3.0 min on 16 vCPUs (AMD EPYC).", "The learned potential PET-MAD, finite-difference Hessian to precondition DFT's steps, 3 runs (49 atoms): 26 to 43 s each on 4 vCPUs (AMD EPYC), summing to 1.8 min.", "r²SCAN single point, 10 runs (49 atoms, 1 k-point, spin-polarised): 28 to 46 s each on 4 vCPUs, summing to 6.0 min.", "Together these used 79 vCPU-minutes."]}}